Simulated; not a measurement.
{"formula": "AgGaO2", "space_group": "R-3m", "property": "the elastic constants, and the bulk, shear and Young's moduli", "method": {"name": "small strains, starting from the crystal as relaxed in revPBE+D3", "program": "our DFT code", "run_in": "revPBE+D3", "as_run": ["Our DFT code strained the relaxed crystal, in revPBE+D3."], "in_general": "The cell is strained slightly along each independent direction, its atoms are relaxed, and the elastic constants are read from the stresses, in the ground state's own method and magnetic order. The moduli are Hill's means for a dense polycrystal at 0 K. They say how a perfect crystal gives at first, and nothing of when it yields or breaks. Our DFT code, VASP or ABINIT gives the forces and stresses, and our own scripts fit the constants to them. Outside our DFT code they also relax the atoms, and they correct VASP's stress for its cutoff."}, "notes": ["Our DFT code strained the relaxed crystal, in revPBE+D3."], "caution": "Some of these results are doubtful; see the notes after them.", "structure": {"cell": {"a": 2.997, "c": 18.732}, "sites": [["Ag", "3a", 0, 0, 0], ["Ga", "3b", 0, 0, 0.5], ["O", "6c", 0, 0, 0.1123]], "relaxed_in": "revPBE+D3", "starting_structure": "a calculated one from the Open Quantum Materials Database"}, "values": {"bulk_modulus_in_GPa": 144, "shear_modulus_in_GPa": 44, "Young's_modulus_in_GPa": 119}, "notes_on_the_results": {"notes": ["Elastic constants in GPa (atoms relaxed under strains of about 1%, x along a and y in the plane of a and b): C₁₁ = 235, C₁₂ = 80.8, C₁₃ = 70.2, C₃₃ = 414, C₄₄ = 11.1, C₁₄ = 3.0.", "A polycrystal, by Hill's mean: bulk modulus 144 GPa, shear modulus 43.6 GPa, Young's modulus 119 GPa, Poisson's ratio 0.36. The crystal is so anisotropic that the mean is only a rough guide, since Reuss's and Voigt's bounds put the shear modulus between 23.2 and 64.1 GPa."]}, "run_times": {"this_calculation": ["Our DFT code, revPBE+D3 relaxation in a fixed cell for the elastic constants, 4 runs (4 atoms, 1,323 k-points): from 12 s to 18 s (both of those: 3 steps) on 4 vCPUs, summing to 55 s."]}}